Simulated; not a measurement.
{"formula": "Ni3Si2", "space_group": "Fdd2", "property": "Bader charges", "method": {"name": "r²SCAN, with Bader's analysis of the density", "program": "our DFT code", "known_error": "In our tests on over 100 crystals, our DFT code's and VASP's mean charges of an element differed by 0.01 e in the median, and by about 0.3 e at most, in perchlorates, where our DFT code's match a calculation with all the electrons."}, "notes": ["Sites are numbered by element in the order of the structure's list, and are given only where an element's atoms differ by 0.05 e or more.", "A Bader charge is not an oxidation state: in a salt it's usually smaller, and in an alloy it also counts how the atoms share the space.", "Our own script averages the atoms' charges, and gives any maximum of the density on a bond between two like atoms of a non-metal or metalloid to those atoms.", "Electrons between the atoms, as in an electride, count as an atom's unless the density has a maximum there."], "structure": {"cell": {"a": 8.294, "b": 11.571, "c": 4.47}, "sites": [["Ni", "8a", 0, 0, 0], ["Ni", "16b", 0.0509, 0.1048, 0.4933], ["Si", "16b", 0.0328, 0.199, 0.9566]], "relaxed_in": "r²SCAN", "starting_structure": "a calculated one from the Alexandria database"}, "values": {"mean_charges_e": {"Ni": -0.3, "Si": 0.46}, "charges_of_unlike_sites_e": {"Ni1": -0.41, "Ni2": -0.25}, "mean_basin_volumes_Å3": {"Ni": 10.7, "Si": 10.7}}, "ground_state": {"method": "r²SCAN", "program": "our DFT code", "energy_above_hull_meV_per_atom": 80, "magnetic_order": "none"}, "notes_on_the_results": {"notes": ["The remaining notes are on the crystal's structure and ground state.", "Another structure of this formula, one from the Materials Project in space group Cmcm, lies 76 meV per atom below the crystal."]}, "run_times": {"this_property": ["Our DFT code, r²SCAN single point with Bader charges (10 atoms, 864 k-points): 83 s on 4 vCPUs (AMD EPYC)."]}}